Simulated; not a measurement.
{"series": "Responses to fields and strains: AlN with 16 X on cation sites and 8 V on cation sites, in a cell of 48 formula units, stress-free", "what_changes": "the element X", "about": "These values are gathered from the members' own records, and the series may have further members that aren't given here. A pair of members is compared in the methods that have both. The methods disagree on it if two put it in opposite orders, each by more than any stated margin, and it's otherwise too close to tell if one is within that margin. Signs are counted likewise. A percentage is null where the mean size is within the margin. Agreement between methods doesn't show that they're right.", "quantities": [{"quantity": "the wurtzite phase's static permittivity along c", "methods_and_checks": ["DFT, for one domain at 0 K, from structures that the learned potential PET-MAD proposed. Each functional has its own relaxations. Against measurements, the static permittivity of stress-free cells in r²SCAN+rVV10 had errors of −35 to +15% (9 values) in AlN and its alloys."], "members": [{"member": "Mg", "note": "Its own record lists a doubt. In PBEsol and LDA the wurtzite phase's gap is under 0.6 eV, where a functional's error in the gap can weigh heavily on the responses.", "r²SCAN+rVV10": 13.63, "r²SCAN": 13.56, "PBEsol": 15.62, "LDA": 15.64, "HSE06": 13.23}, {"member": "Ca", "r²SCAN+rVV10": 13.98, "r²SCAN": 14.37, "PBEsol": 14.89, "LDA": 14.74, "HSE06": 13.81}, {"member": "Zn", "note": "No value in r²SCAN+rVV10. Its gap is under 0.3 eV, so no response was calculated.", "HSE06": 14.48}], "agreement": {"margin": 0.05, "all methods": {"on_each_member's_sign": {"agree": 2, "disagree": 0}, "on_each_pair's_order": {"agree": 0, "disagree": 1}}, "r²SCAN+rVV10 against HSE06": {"on_each_member's_sign": {"agree": 2, "disagree": 0}, "on_each_pair's_order": {"agree": 1, "disagree": 0}, "mean_difference": 0.285, "mean_absolute_difference_as_percent_of_the_mean_size": 2.1, "mean_absolute_difference_in_changes_between_members_as_percent_of_their_mean_size": 39.7}, "r²SCAN against HSE06": {"on_each_member's_sign": {"agree": 2, "disagree": 0}, "on_each_pair's_order": {"agree": 1, "disagree": 0}, "mean_difference": 0.445, "mean_absolute_difference_as_percent_of_the_mean_size": 3.3, "mean_absolute_difference_in_changes_between_members_as_percent_of_their_mean_size": 39.7}, "PBEsol against HSE06": {"on_each_member's_sign": {"agree": 2, "disagree": 0}, "on_each_pair's_order": {"agree": 0, "disagree": 1}, "mean_difference": 1.73, "mean_absolute_difference_as_percent_of_the_mean_size": 12.8, "mean_absolute_difference_in_changes_between_members_as_percent_of_their_mean_size": 225.9}, "LDA against HSE06": {"on_each_member's_sign": {"agree": 2, "disagree": 0}, "on_each_pair's_order": {"agree": 0, "disagree": 1}, "mean_difference": 1.67, "mean_absolute_difference_as_percent_of_the_mean_size": 12.4, "mean_absolute_difference_in_changes_between_members_as_percent_of_their_mean_size": 255.2}}}, {"quantity": "the wurtzite phase's e33, in C/m²", "methods_and_checks": ["DFT, for one domain at 0 K, from structures that the learned potential PET-MAD proposed. Each functional has its own relaxations. Against measurements, the constants e of stress-free cells in r²SCAN+rVV10 had errors of −13 to +24% (14 values) in AlN and its alloys."], "members": [{"member": "Mg", "note": "Its own record lists a doubt. In PBEsol and LDA the wurtzite phase's gap is under 0.6 eV, where a functional's error in the gap can weigh heavily on the responses.", "r²SCAN+rVV10": 2.13, "r²SCAN": 1.98, "PBEsol": 2.5, "LDA": 2.78, "HSE06": 2.06}, {"member": "Ca", "r²SCAN+rVV10": 0.77, "r²SCAN": 0.63, "PBEsol": 0.84, "LDA": 0.93, "HSE06": 0.91}, {"member": "Zn", "note": "No value in r²SCAN+rVV10. Its gap is under 0.3 eV, so no response was calculated.", "HSE06": 1.27}], "agreement": {"margin": 0.015, "all methods": {"on_each_member's_sign": {"agree": 2, "disagree": 0}, "on_each_pair's_order": {"agree": 1, "disagree": 0}}, "r²SCAN+rVV10 against HSE06": {"on_each_member's_sign": {"agree": 2, "disagree": 0}, "on_each_pair's_order": {"agree": 1, "disagree": 0}, "mean_difference": -0.035, "mean_absolute_difference_as_percent_of_the_mean_size": 7.1, "mean_absolute_difference_in_changes_between_members_as_percent_of_their_mean_size": 18.3}, "r²SCAN against HSE06": {"on_each_member's_sign": {"agree": 2, "disagree": 0}, "on_each_pair's_order": {"agree": 1, "disagree": 0}, "mean_difference": -0.18, "mean_absolute_difference_as_percent_of_the_mean_size": 12.1, "mean_absolute_difference_in_changes_between_members_as_percent_of_their_mean_size": 17.4}, "PBEsol against HSE06": {"on_each_member's_sign": {"agree": 2, "disagree": 0}, "on_each_pair's_order": {"agree": 1, "disagree": 0}, "mean_difference": 0.185, "mean_absolute_difference_as_percent_of_the_mean_size": 17.2, "mean_absolute_difference_in_changes_between_members_as_percent_of_their_mean_size": 44.3}, "LDA against HSE06": {"on_each_member's_sign": {"agree": 2, "disagree": 0}, "on_each_pair's_order": {"agree": 1, "disagree": 0}, "mean_difference": 0.37, "mean_absolute_difference_as_percent_of_the_mean_size": 24.9, "mean_absolute_difference_in_changes_between_members_as_percent_of_their_mean_size": 60.9}}}, {"quantity": "the wurtzite phase's d33 with its plane clamped, in pm/V", "methods_and_checks": ["DFT, for one domain at 0 K, from structures that the learned potential PET-MAD proposed. Each functional has its own relaxations. Against measurements, the constants d of stress-free cells in r²SCAN+rVV10 had errors of −22 to +28% (9 values) in AlN and its alloys."], "members": [{"member": "Mg", "note": "Its own record lists a doubt. In PBEsol and LDA the wurtzite phase's gap is under 0.6 eV, where a functional's error in the gap can weigh heavily on the responses.", "r²SCAN+rVV10": 10.81, "r²SCAN": 9.83, "PBEsol": 15.23, "LDA": 17.2, "HSE06": 10.57}, {"member": "Ca", "r²SCAN+rVV10": 4.08, "r²SCAN": 3.53, "PBEsol": 4.78, "LDA": 5.02, "HSE06": 5.64}, {"member": "Zn", "note": "No value in r²SCAN+rVV10. Its gap is under 0.3 eV, so no response was calculated.", "HSE06": 4.81}], "agreement": {"margin": 0.05, "all methods": {"on_each_member's_sign": {"agree": 2, "disagree": 0}, "on_each_pair's_order": {"agree": 1, "disagree": 0}}, "r²SCAN+rVV10 against HSE06": {"on_each_member's_sign": {"agree": 2, "disagree": 0}, "on_each_pair's_order": {"agree": 1, "disagree": 0}, "mean_difference": -0.66, "mean_absolute_difference_as_percent_of_the_mean_size": 11.1, "mean_absolute_difference_in_changes_between_members_as_percent_of_their_mean_size": 36.5}, "r²SCAN against HSE06": {"on_each_member's_sign": {"agree": 2, "disagree": 0}, "on_each_pair's_order": {"agree": 1, "disagree": 0}, "mean_difference": -1.43, "mean_absolute_difference_as_percent_of_the_mean_size": 17.6, "mean_absolute_difference_in_changes_between_members_as_percent_of_their_mean_size": 27.8}, "PBEsol against HSE06": {"on_each_member's_sign": {"agree": 2, "disagree": 0}, "on_each_pair's_order": {"agree": 1, "disagree": 0}, "mean_difference": 1.9, "mean_absolute_difference_as_percent_of_the_mean_size": 34.1, "mean_absolute_difference_in_changes_between_members_as_percent_of_their_mean_size": 112.0}, "LDA against HSE06": {"on_each_member's_sign": {"agree": 2, "disagree": 0}, "on_each_pair's_order": {"agree": 1, "disagree": 0}, "mean_difference": 3.0, "mean_absolute_difference_as_percent_of_the_mean_size": 44.7, "mean_absolute_difference_in_changes_between_members_as_percent_of_their_mean_size": 147.1}}}, {"quantity": "the wurtzite phase's thickness coupling kt², in %", "methods_and_checks": ["DFT, for one domain at 0 K, from structures that the learned potential PET-MAD proposed. Each functional has its own relaxations. Against measurements, the coupling of stress-free cells in r²SCAN+rVV10 had errors of −4 to +94% (7 values) in AlN and its alloys."], "members": [{"member": "Mg", "note": "Its own record lists a doubt. In PBEsol and LDA the wurtzite phase's gap is under 0.6 eV, where a functional's error in the gap can weigh heavily on the responses.", "r²SCAN+rVV10": 16.0, "r²SCAN": 13.9, "PBEsol": 21.6, "LDA": 25.6, "HSE06": 15.7}, {"member": "Ca", "r²SCAN+rVV10": 2.5, "r²SCAN": 1.7, "PBEsol": 2.9, "LDA": 3.5, "HSE06": 4.0}, {"member": "Zn", "note": "No value in r²SCAN+rVV10. Its gap is under 0.3 eV, so no response was calculated.", "HSE06": 4.5}], "agreement": {"margin": 0.15, "all methods": {"on_each_member's_sign": {"agree": 2, "disagree": 0}, "on_each_pair's_order": {"agree": 1, "disagree": 0}}, "r²SCAN+rVV10 against HSE06": {"on_each_member's_sign": {"agree": 2, "disagree": 0}, "on_each_pair's_order": {"agree": 1, "disagree": 0}, "mean_difference": -0.6, "mean_absolute_difference_as_percent_of_the_mean_size": 9.1, "mean_absolute_difference_in_changes_between_members_as_percent_of_their_mean_size": 15.4}, "r²SCAN against HSE06": {"on_each_member's_sign": {"agree": 2, "disagree": 0}, "on_each_pair's_order": {"agree": 1, "disagree": 0}, "mean_difference": -2.05, "mean_absolute_difference_as_percent_of_the_mean_size": 20.8, "mean_absolute_difference_in_changes_between_members_as_percent_of_their_mean_size": 4.3}, "PBEsol against HSE06": {"on_each_member's_sign": {"agree": 2, "disagree": 0}, "on_each_pair's_order": {"agree": 1, "disagree": 0}, "mean_difference": 2.4, "mean_absolute_difference_as_percent_of_the_mean_size": 35.5, "mean_absolute_difference_in_changes_between_members_as_percent_of_their_mean_size": 59.8}, "LDA against HSE06": {"on_each_member's_sign": {"agree": 2, "disagree": 0}, "on_each_pair's_order": {"agree": 1, "disagree": 0}, "mean_difference": 4.7, "mean_absolute_difference_as_percent_of_the_mean_size": 52.8, "mean_absolute_difference_in_changes_between_members_as_percent_of_their_mean_size": 88.9}}}, {"quantity": "the wurtzite phase's C33, in GPa", "methods_and_checks": ["DFT, for one domain at 0 K, from structures that the learned potential PET-MAD proposed. Each functional has its own relaxations. Against measurements, the stiffness of stress-free cells in r²SCAN+rVV10 had errors of −16 to +14% (19 values) in AlN and its alloys."], "members": [{"member": "Mg", "note": "Its own record lists a doubt. In PBEsol and LDA the wurtzite phase's gap is under 0.6 eV, where a functional's error in the gap can weigh heavily on the responses.", "r²SCAN+rVV10": 197.0, "r²SCAN": 201.0, "PBEsol": 164.0, "LDA": 162.0, "HSE06": 195.0}, {"member": "Ca", "r²SCAN+rVV10": 190.0, "r²SCAN": 179.0, "PBEsol": 175.0, "LDA": 186.0, "HSE06": 162.0}, {"member": "Zn", "note": "No value in r²SCAN+rVV10. Its gap is under 0.3 eV, so no response was calculated.", "HSE06": 264.0}], "agreement": {"margin": 1.5, "all methods": {"on_each_member's_sign": {"agree": 2, "disagree": 0}, "on_each_pair's_order": {"agree": 0, "disagree": 1}}, "r²SCAN+rVV10 against HSE06": {"on_each_member's_sign": {"agree": 2, "disagree": 0}, "on_each_pair's_order": {"agree": 1, "disagree": 0}, "mean_difference": 15.0, "mean_absolute_difference_as_percent_of_the_mean_size": 8.4, "mean_absolute_difference_in_changes_between_members_as_percent_of_their_mean_size": 78.8}, "r²SCAN against HSE06": {"on_each_member's_sign": {"agree": 2, "disagree": 0}, "on_each_pair's_order": {"agree": 1, "disagree": 0}, "mean_difference": 11.5, "mean_absolute_difference_as_percent_of_the_mean_size": 6.4, "mean_absolute_difference_in_changes_between_members_as_percent_of_their_mean_size": 33.3}, "PBEsol against HSE06": {"on_each_member's_sign": {"agree": 2, "disagree": 0}, "on_each_pair's_order": {"agree": 0, "disagree": 1}, "mean_difference": -9.0, "mean_absolute_difference_as_percent_of_the_mean_size": 12.3, "mean_absolute_difference_in_changes_between_members_as_percent_of_their_mean_size": 133.3}, "LDA against HSE06": {"on_each_member's_sign": {"agree": 2, "disagree": 0}, "on_each_pair's_order": {"agree": 0, "disagree": 1}, "mean_difference": -4.5, "mean_absolute_difference_as_percent_of_the_mean_size": 16.0, "mean_absolute_difference_in_changes_between_members_as_percent_of_their_mean_size": 172.7}}}]}